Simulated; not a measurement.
{"formula": "C4H5AgN4S2", "space_group": "P-1", "property": "Seebeck coefficient against doping and temperature", "of": {"carriers": "electrons"}, "method": {"name": "Boltzmann equation at a constant relaxation time, on HSE06's bands with spin–orbit coupling, as our own script fitted them to its levels and r²SCAN's", "program": "The DFT code and BoltzTraP2 26.3.1", "known_error": "In our only tests with gaps over 1 eV in r²SCAN, on three oxides and TiCoSb, whose gaps reach 2.2 eV, it fell short of all 14 measured coefficients, typically by a third."}, "notes": ["BoltzTraP2 interpolated the bands from 123 k-points that symmetry leaves distinct, and misses further points near the edges by about 1 meV.", "Each mass is that of one parabolic band with as many electrons and the same conductivity or Seebeck coefficient.", "The values without an axis are for grains of all orientations side by side. In so low a symmetry the axes are the conductivity's principal ones, which are found anew at each doping and temperature.", "While one sign of carrier conducts, the coefficient depends on how the relaxation time changes with energy, and not on its length. The second set of values has scattering in proportion to the density of states, which in doped crystals missed measurements by more, nearly always falling short, and sometimes had the wrong sign.", "The highest power factor is sought among the dopings of 10¹⁷ to 10²¹ per cm³ that give the coefficient the carriers' own sign, and leave the Fermi level within 0.5 eV of the gap.", "Doping only moves the Fermi level in the static crystal's bands, which is crude at 10²¹ per cm³. Phonon drag and polarons are left out, and whether the crystal can be so doped or so heated isn't calculated.", "The remaining notes are on the crystal's structure and ground state.", "r²SCAN+rVV10 puts Cu's and Ag's filled d levels too high, so such a compound's gap is typically 0.6 to 1.1 eV too narrow, and can close."], "caution": "The crystal's structure or ground state is in some doubt; see the notes after the results.", "values": {"net_doping_per_cm3": [1e+18, 1e+19, 1e+20, 1e+21], "seebeck_coefficient_microvolt_per_K": {"300 K": [-670, -472, -274, -84], "600 K": [-716, -518, -319, -114], "900 K": [-734, -536, -337, -130]}, "seebeck_coefficient_with_scattering_by_density_of_states_microvolt_per_K": {"300 K": [-643, -445, -251, -77], "600 K": [-706, -507, -309, -110], "900 K": [-729, -531, -332, -127]}, "seebeck_coefficient_by_axis_microvolt_per_K": {"best conducting": {"300 K": [-681, -483, -286, -95], "600 K": [-726, -528, -329, -123], "900 K": [-741, -543, -343, -135]}, "second": {"300 K": [-652, -453, -254, -56], "600 K": [-692, -494, -295, -87], "900 K": [-714, -516, -316, -110]}, "third": {"300 K": [-665, -467, -270, -75], "600 K": [-713, -514, -315, -112], "900 K": [-740, -542, -343, -142]}}, "conductivity_over_relaxation_time_1e18_per_ohm_m_s": {"300 K": [0.0093, 0.093, 0.91, 7.6], "600 K": [0.0072, 0.072, 0.71, 6.0], "900 K": [0.0057, 0.057, 0.56, 4.8]}, "conductivity_over_relaxation_time_by_axis_1e18_per_ohm_m_s": {"best conducting": {"300 K": [0.017, 0.17, 1.7, 15], "600 K": [0.014, 0.14, 1.4, 13], "900 K": [0.012, 0.12, 1.2, 10]}, "second": {"300 K": [0.0091, 0.091, 0.88, 6.0], "600 K": [0.0059, 0.059, 0.57, 4.2], "900 K": [0.0042, 0.042, 0.41, 3.2]}, "third": {"300 K": [0.0019, 0.018, 0.18, 1.4], "600 K": [0.0014, 0.014, 0.13, 1.1], "900 K": [0.0011, 0.011, 0.11, 0.91]}}, "fermi_level_above_the_conduction_band_bottom_eV": {"300 K": [-0.15, -0.09, -0.02, 0.07], "600 K": [-0.34, -0.22, -0.1, 0.05], "900 K": [-0.55, -0.37, -0.19, 0.02]}, "conductivity_mass_in_electron_masses": {"300 K": [3.0, 3.0, 3.1, 3.7], "600 K": [3.9, 3.9, 4.0, 4.7], "900 K": [4.9, 4.9, 5.0, 5.9]}, "seebeck_mass_in_electron_masses": {"300 K": [3.9, 3.9, 3.9, 2.9], "600 K": [2.8, 2.8, 2.7, 2.1], "900 K": [2.2, 2.2, 2.1, 1.7]}, "highest_power_factor_over_relaxation_time_1e10_W_per_m_K2_s": {"300 K": 8.7, "600 K": 11, "900 K": 9.9}, "doping_at_that_power_factor_per_cm3": {"300 K": 3e+20, "600 K": 4e+20, "900 K": 5e+20}, "seebeck_coefficient_at_that_power_factor_microvolt_per_K": {"300 K": -177, "600 K": -191, "900 K": -198}, "gap_of_these_bands_eV": 4.12}, "structure": {"cell": {"a": 7.574, "b": 7.357, "c": 7.813, "alpha": 80.87, "beta": 83.92, "gamma": 65.53}, "sites": [["Ag", "2i", 0.0693, 0.4032, 0.3428], ["C", "2i", 0.1867, 0.7992, 0.3857], ["C", "2i", 0.2102, 0.9771, 0.0893], ["C", "2i", 0.2555, 0.4715, 0.9644], ["C", "2i", 0.4505, 0.8555, 0.3256], ["N", "2i", 0.1803, 0.549, 0.8321], ["N", "2i", 0.2805, 0.8819, 0.2602], ["N", "2i", 0.3077, 0.7244, 0.5165], ["N", "2i", 0.471, 0.7597, 0.4823], ["H", "2i", 0.0683, 0.1005, 0.1019], ["H", "2i", 0.2024, 0.8659, 0.0169], ["H", "2i", 0.2807, 0.6555, 0.6354], ["H", "2i", 0.3118, 1.0373, 0.0235], ["H", "2i", 0.4468, 0.0903, 0.7445], ["S", "2i", 0.0369, 0.199, 0.626], ["S", "2i", 0.3646, 0.3664, 0.1462]], "relaxed_in": "r²SCAN+rVV10", "starting_structure": "a measured one from the Crystallography Open Database"}, "ground_state": {"method": "r²SCAN+rVV10", "program": "dft", "energy_above_hull_meV_per_atom": 205, "magnetic_order": "none"}, "notes_on_the_results": {"notes": ["The bands are r²SCAN's, corrected by a fit to HSE06's own levels at 37 k-points. Near the edges the fit misses a point that is left out of it by about 2 meV, on average.", "The bands have a gap of 4.12 eV, against a gap of 3.29 eV in r²SCAN with spin–orbit coupling.", "Within 0.3 eV of their bottom, the conduction bands have minima at the zone-boundary point k = (0.5, 0, 0.5) (one valley). Here k is in the reciprocal axes of the conventional cell. Valleys with a barrier of under 15 meV between them count as one.", "The remaining notes are on the crystal's structure and ground state.", "The crystal's relaxation moved far from the starting structure.", "Its volume ends 8% smaller and its cell's c ends 7% shorter than in the measured structure from which it began. The calculation leaves out thermal and zero-point expansion."]}, "run_times": {"this_property": ["r²SCAN single point, 2 runs (32 atoms): 6 s (3×3×3 k-mesh) and 14 s (120 k-points) on 16 vCPUs (AMD EPYC).", "r²SCAN single point with band energies, 3 runs (32 atoms, 3×3×3 k-mesh): from 9 s (bands at 30 k-points) to 18 s (bands at 126 k-points) on 16 vCPUs (AMD EPYC), summing to 41 s.", "r²SCAN+SOC single point with band energies, 4 runs (32 atoms, 3×3×3 k-mesh): from 16 s (bands at 7 k-points) to 91 s (bands at 61 k-points) on 16 vCPUs, summing to 3.1 min.", "Gaussian-process model of a hybrid's correction to the bands, 3 runs: 1 to 2 s each on 4 vCPUs (AMD EPYC), summing to 5 s.", "HSE06+SOC single point with band energies, 2 runs (32 atoms, 12 k-points, light settings): 2.0 min (bands at 12 k-points) and 2.8 min (bands at 18 k-points) on 32 vCPUs (Intel Xeon).", "BoltzTraP2, band interpolation and Boltzmann transport (32 atoms, 12 bands, 123 irreducible k-points): 4 s on 4 vCPUs (AMD EPYC).", "BoltzTraP2, band interpolation and search for valleys (32 atoms, 12 bands, 123 irreducible k-points): 2 s on 4 vCPUs (AMD EPYC).", "Together these used 3.7 vCPU-hours."]}}